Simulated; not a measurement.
{"property": "capture of carriers at a defect's level", "host": "orthorhombic Si₂N₂O", "formula": "Si2N2O", "space_group": "Cmc2_1", "defect": "Sn on a site of Si", "symbol": "Sn_Si", "level": "(0/-1)", "series": ["Capture at the levels of Sn_Si in orthorhombic Si₂N₂O", "Capture at the (0/-1) level of Sn_Si in orthorhombic Si₂N₂O, alone and with a neighbouring defect", "Capture at the (0/-1) level of defects on a site of Si in orthorhombic Si₂N₂O", "Capture at the (0/-1) level of Sn on a cation's site, in several hosts"], "method": "Every value is calculated by DFT, and not measured, in our plane-wave PAW DFT code. Each is under its method's name: the screened hybrid HSE06; DD-r²SCAN, which is r²SCAN with a share of 1/ε∞ = 0.311 of unscreened exact exchange; the middle-range hybrid HISS; or plain r²SCAN, whose gap is too narrow. The cell has 160 sites, on r²SCAN's lattice, with one mean-value k-point and smooth cutoffs centred on 510 eV (HSE06 and HISS) and 540 eV (DD-r²SCAN and r²SCAN). Each charge's start came from a search of many sites, shapes and spins in r²SCAN and HSE06. HSE06 relaxed those starts. To find two states that a downhill path joins, one charge's structure is then given the other charge and relaxed. Each method relaxed both states at those spins, and followed each along the line through the minima, with closed shells kept unpolarised. Lower electronic states were searched for at both minima's structures, and not at the other points. The points take a looser SCF tolerance than the default, which moved a test's energy by under 0.2 meV. Where the carrier leaves its orbital on the defect, the difference of the two curves is extended as a straight line. Levels have Kumagai and Oba's correction (Phys. Rev. B 89, 195205), and count from that method's own band edges. The ions beyond the cell are added, as a second vibration that a point charge displaces, to the relaxation energies, Huang–Rhys factors, light, barriers and cross-sections. Cross-sections follow Alkauskas, Yan and Van de Walle (Phys. Rev. B 90, 075202), on each method's anharmonic curves. All take HSE06's electron–phonon coupling with the bands within 26 meV of the edge, uncorrected for the cell's charge, and a point charge's Sommerfeld factor at HSE06's harmonic mean mass. That analysis is by our own code. There is no spin–orbit coupling, dispersion term, vibrational entropy or narrowing of the gap by vibrations.", "lab_check": {"result": "This kind missed most of the marks that were set before it was compared with measurements. Only its levels passed. The figures are HSE06's, mostly for Si, Ge and GaN, and no gate oxide or silicon nitride was checked.", "levels": "Passed in HSE06 and DD-r²SCAN, and missed in the other two. 55 of 57 were found, and missed by 0.13 eV on average (10% of the gap), and by up to 0.67. DD-r²SCAN's missed by 0.13, HISS's by 0.18 and r²SCAN's by 0.28. Differences within a host missed by 0.14 eV, which is 90% of their mean size, though those over 0.2 eV had the right sign in 93% of pairs. The only three in oxides (Ga₂O₃ and ZnO) were all about 0.4 eV too shallow (34 to 71% of their depth). HSE06's gaps of GaN and AlN are 8% too narrow, and the other hybrids' 5 to 16% too wide. Oxides' gaps may be further off.", "relaxation_energies": "Missed. 20 were too large by 0.17 eV on average (53% of the measured mean), as an offset and not a factor, and the other hybrids' were larger still. In GaN about 0.07 eV of that comes from how the measured ones are defined. Changes within a host were good to 28%, and those over 0.1 eV had the right sign in 96% of pairs. Ten phonon energies were 37% too low, largely as they leave out the ions beyond the cell.", "light": "Missed. All 16 energies were too low, by 0.45 eV on average (17%; DD-r²SCAN's missed by 12% and HISS's by 11%) and by up to 1.3 in ZnO, though changes over 0.2 eV within a host all had the right sign. Ten widths in GaN were within 11% on average, but their order was unreliable.", "cross_sections": "Missed badly. 30 of 44 got a value. The 16 that release under three times their relaxation energy were off by a median factor of 10, and by up to 10⁵. The other 14 were off by a median factor of about 6,000, and by up to 10¹⁰ or more, nearly all too low, as were all 7 at attractive centres.", "barriers": "Missed. The cross-sections' own had a value for only 11, which missed by 0.02 eV on average, or as much as their size. Of the 16 classical barriers on the curves, 8 were under 0.1 eV, and the rest were 0.12 to 2.3 eV. So a high barrier or a small cross-section here doesn't show that the real capture is slow."}, "known_error": "A random sample, of 69 levels of 25 defects, was repeated in HSE06 in a cell about twice as large, at one k-point. In gaps over 2 eV the levels moved by 0.3% of the gap on average, the relaxation energies by 1.5% of their mean and the barriers by 5% of theirs. In narrower gaps those were 1.3%, 7% and 27%, the last mostly in a few cases. Cross-sections typically moved under twofold, but at worst by over 10⁵ (in Ge). By the later, fuller set of those repeats, about one in nine distances between the minima, and one in seven Huang–Rhys factors, moved by 10% or more. Searching 26 crossings in all coordinates changed their barriers by about 20% of their mean, and lowered 5 by over 0.1 eV. In a small cell, VASP's HSE06 repeated 172 sums of the two relaxation energies to 0.3% of their mean in the wider gaps, and to 0.5% in the narrower. In one more it ended in another electronic state, and was 55% higher. A barrier that rests on an extended curve is rough. Searching 47 defects again, with three times the random moves, found a state that was over 0.1 eV lower at 5 of their 154 stable charges (3%), all in oxides.", "definitions": "Q is the mass-weighted distance along the straight line from the higher charge's minimum (x = 0) to the lower's (x = 1). A charge's relaxation energy is its energy at the other's structure above its own minimum. Its phonon energy is from the cell's curvature along Q about that minimum, and its Huang–Rhys factor counts the phonons in its relaxation. A barrier on the curves is the least classical energy at which the two states meet, with the carrier at its band's edge. Tunnelling or a crossing off the line can make a real activation energy far lower, and a repulsive centre's field adds to it. Marcus's is (released − λ)²/4λ, for the mean relaxation energy λ, where the two are within twofold. A capture is inverted if it releases more than the final charge's relaxation energy. Light's energies are vertical ones, between the level and that band's edge. They're given where they lie in the gap and both charges keep the carrier on the defect, and don't show that it glows. A width is at half height, for a Gaussian. It takes one vibration along the line for all those in the cell, and so is narrower than they would give wherever soft and stiff ones both take part. A cross-section is for direct capture by many phonons alone, into one final structure, and is the coefficient over √(3kT/m), with the density-of-states mass. It leaves out capture through excited or hydrogen-like states, other vibrations, Auger capture and light, so a real one can be far larger. The carrier is taken to be in its band, though many oxides trap holes by themselves. A host's atom between the sites, with an empty site beside it, has sometimes just swung aside by about 1 Å, with its bonds whole. A small v is a vacancy.", "notes_with_values_in_HSE06_unless_they_name_another_method": ["Some of these results are doubtful; see the notes after them."], "band_gap_eV": {"HSE06": 6.6, "DD-r²SCAN": 8.05, "HISS": 7.43, "r²SCAN": 5.63}, "level_above_valence_band_eV": {"HSE06": 5.11, "DD-r²SCAN": 6.02, "HISS": 5.82, "r²SCAN": 4.32}, "distance_between_the_minima_u½Å": {"HSE06": 4.58, "DD-r²SCAN": 4.69, "HISS": 4.68, "r²SCAN": 4.59}, "longest_move_of_an_atom_Å": {"HSE06": 0.6, "DD-r²SCAN": 0.61, "HISS": 0.61, "r²SCAN": 0.59}, "part_of_each_relaxation_energy_from_ions_beyond_the_cell_eV": 0.24, "states": [{"charge": 0, "net_spin_μB": 0, "structure_in_HSE06": "One Sn lies on a 4-fold site of Si, with 1 O at 1.91 Å and 3 N at 1.96 to 1.98 Å.", "relaxation_energy_eV": {"HSE06": 1.79, "DD-r²SCAN": 1.93, "HISS": 1.97, "r²SCAN": 1.71}, "phonon_energy_meV": {"HSE06": 25, "DD-r²SCAN": 25, "HISS": 26, "r²SCAN": 24}, "Huang_Rhys_factor": {"HSE06": 65.0, "DD-r²SCAN": 68.0, "HISS": 69.0, "r²SCAN": 63.0}}, {"charge": -1, "net_spin_μB": 1, "structure_in_HSE06": "One Sn lies 0.43 Å from a 4-fold site of Si, with 1 O at 2.02 Å and 3 N at 2.06 to 2.11 Å.", "relaxation_energy_eV": {"HSE06": 1.55, "DD-r²SCAN": 1.76, "HISS": 1.75, "r²SCAN": 1.48}, "phonon_energy_meV": {"HSE06": 30, "DD-r²SCAN": 31, "HISS": 31, "r²SCAN": 29}, "Huang_Rhys_factor": {"HSE06": 46.0, "DD-r²SCAN": 51.0, "HISS": 50.0, "r²SCAN": 44.0}}], "electron_capture": {"reaction": "Sn_Si(0) + e⁻ → Sn_Si(-1)", "centre": "neutral", "energy_released_eV": {"HSE06": 1.49, "DD-r²SCAN": 2.02, "HISS": 1.61, "r²SCAN": 1.31}, "barrier_on_the_curves_eV": {"HSE06": 0.0, "DD-r²SCAN": 0.04, "HISS": 0.01, "r²SCAN": 0.01}, "Marcus's_barrier_eV": {"HSE06": 0.0, "DD-r²SCAN": 0.0, "HISS": 0.01, "r²SCAN": 0.01}, "emitted_light_eV": {"DD-r²SCAN": 0.27}, "absorbed_light_that_frees_the_carrier_eV": {"HSE06": 3.28, "DD-r²SCAN": 3.95, "HISS": 3.58, "r²SCAN": 3.02}, "doubts_on_the_cross_section": "A value over 9.3e-14 cm² passes what s-wave scattering allows at 300 K, so it only shows that the capture is very fast.", "direct_multiphonon_cross_section_at_300_K_cm²": {"HSE06": 2.1e-13, "DD-r²SCAN": 9.4e-14, "HISS": 1.9e-13, "r²SCAN": 1.6e-13}, "its_range_among_the_hybrids_in_decades": 0.3, "in_HSE06": {"coupling_eV_per_u½Å": 0.072, "coupling_taken_at": "Sn_Si(-1)", "Sommerfeld_factor_at_300_K": 1.0, "coefficient_at_300_K_cm³_per_s": 3.6e-06, "cross_section_cm²": {"150 K": 3.2e-13, "450 K": 1.6e-13}, "its_activation_energy_near_300_K_eV": -0.02}}, "hole_capture": {"reaction": "Sn_Si(-1) + h⁺ → Sn_Si(0)", "centre": "attractive", "energy_released_eV": {"HSE06": 5.11, "DD-r²SCAN": 6.02, "HISS": 5.82, "r²SCAN": 4.32}, "barrier_on_the_curves_eV": {"HSE06": "over 2.5", "DD-r²SCAN": "over 2.5", "HISS": "over 2.5"}, "Marcus's_barrier_eV": {"HSE06": 1.77, "DD-r²SCAN": 2.37, "HISS": 2.1, "r²SCAN": 1.16}, "emitted_light_eV": {"HSE06": 3.32, "DD-r²SCAN": 4.09, "HISS": 3.85, "r²SCAN": 2.61}, "its_width_at_0_K_eV": {"HSE06": 0.61, "DD-r²SCAN": 0.63, "HISS": 0.63, "r²SCAN": 0.59}, "absorbed_light_that_frees_the_carrier_eV": {"DD-r²SCAN": 7.78}, "doubts_on_the_cross_section": "An attractive centre often captures much faster through its hydrogen-like states.", "direct_multiphonon_cross_section_at_300_K_cm²": {"HSE06": "under 1e-24", "DD-r²SCAN": "under 1e-24", "HISS": "under 1e-24", "r²SCAN": "under 1e-24"}, "in_HSE06": {"coupling_eV_per_u½Å": 0.006, "coupling_taken_at": "Sn_Si(0)", "Sommerfeld_factor_at_300_K": 41.0}}, "agreement_between_methods": {"the_level_lies": {"in the gap's upper half": "HSE06, DD-r²SCAN, HISS and r²SCAN"}, "the_lower_barrier_on_the_curves_is": {"the electron's": "HSE06, DD-r²SCAN, HISS and r²SCAN"}, "the_electron's_capture_is": {"not inverted": "HSE06, HISS and r²SCAN", "inverted": "DD-r²SCAN"}, "the_hole's_capture_is": {"inverted": "HSE06, DD-r²SCAN, HISS and r²SCAN"}, "range_of_λ_among_the_hybrids_as_percent_of_its_mean": 11}, "atoms_in_HSE06": {"orbital_that_takes_the_carrier": "By Löwdin's projections at x = 0.4 and one k-point, which can make like atoms differ, it has 50% on Sn1 (mostly s), 13% on O1 (mostly p) and 12% on N1 (mostly p), and 1% on the half of the atoms that is furthest from the defect.", "bonds_and_near_distances_that_change_most_Å_from_0_to_-1": ["N3–Sn1 1.983 → 2.108", "O1–Sn1 1.907 → 2.025", "N1–Sn1 1.963 → 2.073", "N2–Sn1 1.969 → 2.055", "Si2–N1 1.701 → 1.661", "N1–Si1 1.697 → 1.658"], "columns": "atom | place at x = 0, in Å from the defect's middle | move to x = 1, in Å | moments at x = 0 and 1, in μB | Bader charges likewise", "nearest_atoms": ["Sn1 | 0.00 0.00 0.00 | 0.24 0.15 -0.11 | 0.00 0.43 | 2.33 1.81", "O1 | 1.78 0.55 0.42 | 0.15 -0.15 0.56 | 0.00 0.17 | -1.50 -1.52", "N1 | -0.45 -0.22 -1.90 | -0.22 -0.09 -0.02 | 0.00 0.14 | -2.14 -2.20", "N2 | -1.22 1.29 0.85 | 0.00 -0.04 -0.03 | 0.00 0.04 | -2.16 -2.21", "N3 | -0.42 -1.75 0.82 | 0.02 0.09 -0.05 | 0.00 0.01 | -2.16 -2.22", "Si1 | -1.41 1.05 -2.49 | -0.06 -0.03 -0.01 | 0.00 0.02 | 3.24 3.24", "Si2 | -0.09 -1.77 -2.50 | -0.06 0.00 -0.01 | 0.00 0.02 | 3.24 3.24"]}, "curves_in_HSE06": {"columns": "x | Q in u½Å | the cell's energy in eV above its own minimum, of Sn_Si(0) | of Sn_Si(-1). Brackets mark a point that the curve leaves out, as one charge's electrons are changing their state there or before it, and a dash one that wasn't obtained.", "points": ["-1.16 | -5.33 | 2.613 | (4.144)", "-0.88 | -4.05 | 1.424 | (3.024)", "-0.61 | -2.78 | 0.627 | (2.254)", "-0.31 | -1.41 | 0.151 | 1.726", "0.00 | 0.00 | 0.000 | 1.308", "0.20 | 0.92 | 0.059 | 0.992", "0.40 | 1.83 | 0.237 | 0.639", "0.60 | 2.75 | 0.538 | 0.315", "0.80 | 3.66 | 0.972 | 0.085", "1.00 | 4.58 | 1.550 | 0.000", "1.26 | 5.77 | 2.519 | 0.160", "1.50 | 6.88 | 3.613 | 0.605", "1.76 | 8.06 | 4.950 | 1.389", "2.05 | 9.38 | 6.547 | 2.562"]}, "host_crystal": {"primitive_cell_Å": ["0.0000 0.0000 4.8559", "4.4423 2.7505 0.0000", "-4.4423 2.7505 0.0000"], "supercell_matrix": [[-2, 2, 1], [-2, -2, -1], [0, -2, 1]], "nearest_image_Å": 13.5, "means_over_directions_in_r²SCAN": {"optical_permittivity": 3.21, "static_permittivity": 5.98, "mean_longitudinal_optical_phonon_meV": 130}, "masses_of_one_band_and_valley_in_HSE06": {"electron": {"density_of_states": 0.46, "harmonic_mean": 0.46}, "hole": {"density_of_states": 2.3, "harmonic_mean": 2.3}}}, "notes_on_the_results": {"notes_with_values_in_HSE06_unless_they_name_another_method": ["Sn_Si(-1) is never the lowest charge (a negative U), by at least 0.35 eV: 0 and -2 are equal at 4.76 eV from the valence band's edge.", "In DD-r²SCAN and HISS an atom moves by over 0.6 Å, so one straight vibration describes the change only roughly."]}, "run_times": ["HSE06 relaxation and search for lower electronic states in our DFT code, 3 runs (160 atoms): 17 to 20 s each on one H100.", "HSE06 in our DFT code: both charges' relaxations, the points of both curves, and the searches for lower electronic states (160 atoms): 145 s on one H100.", "HSE06 relaxation of the perfect supercell, and band edges in the primitive cell, in our DFT code (160 atoms): 15 s on one H200.", "HSE06 electron–phonon couplings with the band edges in our DFT code (160 atoms): 107 s on one H100.", "DD-r²SCAN in our DFT code: both charges' relaxations, the points of both curves, and the searches for lower electronic states (160 atoms): 237 s on one H100.", "DD-r²SCAN relaxation of the perfect supercell, and band edges in the primitive cell, in our DFT code (160 atoms): 26 s on one H200.", "HISS in our DFT code: both charges' relaxations, the points of both curves, and the searches for lower electronic states (160 atoms): 216 s on one H100.", "HISS relaxation of the perfect supercell, and band edges in the primitive cell, in our DFT code (160 atoms): 36 s on one H200.", "r²SCAN in our DFT code: both charges' relaxations, the points of both curves, and the searches for lower electronic states (160 atoms): 563 s on 32 vCPUs (AMD EPYC 9755).", "r²SCAN relaxation of the perfect supercell, and band edges in the primitive cell, in our DFT code (160 atoms): 18 s on 32 vCPUs (AMD EPYC)."]}